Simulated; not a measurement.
{"formula": "Ba2CuGe2O7", "space_group": "P-42_1m", "property": "magnetic ground state among collinear orders", "method": {"name": "r²SCAN", "program": "dft", "known_error": "On insulators without a U in our tests, it told rightly whether a magnet has a net moment or is an antiferromagnet in 124 of 135, missed measured ordered moments by 0.4 μB on average, and gave an order to 9 of 22 that really have none."}, "notes": ["The moments are spins alone, and a site's is that within a sphere whose radius is about 0.4 of its atom's shortest bond.", "A label such as O3 counts that element's sites, in the structure's order."], "caution": "Some of these results are doubtful; see the notes after them.", "structure": {"cell": {"a": 8.514, "c": 5.419}, "sites": [["Ba", "4e", 0.1665, 0.6665, 0.4922], ["Cu", "2a", 0, 0, 0], ["Ge", "4e", 0.3616, 0.8616, 0.0227], ["O", "2c", 0, 0.5, 0.8496], ["O", "4e", 0.3667, 0.8667, 0.7046], ["O", "8f", 0.0817, 0.1856, 0.8355]], "relaxed_in": "r²SCAN", "starting_structure": "a calculated one from the Materials Project"}, "values": {"magnetic_order": "antiferromagnetic", "kind_of_order_is_decided_in_this_method": true, "net_moment_μB_per_formula_unit": 0.0, "site_moments_μB": {"Cu": [0.68, -0.68], "O3": [0.06, -0.06]}, "list_of_orders": [{"order": "the ground state's order (spins opposed in none of the Cu–Cu pairs at 5.42 Å and all at 6.02 Å)", "energy_meV_per_magnetic_atom": -2.7}, {"order": "spins opposed in all of the Cu–Cu pairs at 5.42 Å and all at 6.02 Å", "energy_meV_per_magnetic_atom": -2.7}, {"order": "spins opposed in all of the Cu–Cu pairs at 5.42 Å and half at 6.02 Å", "energy_meV_per_magnetic_atom": -1.5}, {"order": "spins opposed in none of the Cu–Cu pairs at 5.42 Å and half at 6.02 Å", "energy_meV_per_magnetic_atom": -1.3}, {"order": "parallel spins", "energy_meV_per_magnetic_atom": 0}]}, "measured": ["The measured magnetic order is antiferromagnetic, in an incommensurate cycloid, at 1.55 K, by neutron diffraction, on a single crystal (Mühlbauer et al., arXiv:1710.04982, 2017).", "A real order can be non-collinear, or repeat over a longer distance than any of the few arrangements that are calculated."], "ground_state": {"method": "r²SCAN", "program": "dft", "energy_above_hull_meV_per_atom": 29}, "notes_on_the_results": {"notes": ["By their coarse meshes of k-points, the list's energies can be several meV off.", "Spins are parallel out to 5.42 Å, and opposed in all of the Cu–Cu pairs at 6.02 Å and in all at 8.10 Å. The spins form alternating (100) layers, 4.3 Å apart.", "This is the lowest state found from seven collinear starts. The list's distances and energies, per Cu, are from rougher runs with fewer k-points, on the structure relaxed from parallel spins. With the full k-points, and relaxed only where that promised a gain, this state lies 2.6 meV per Cu below parallel spins. Relaxing this order promised next to no gain, so its structure is the one to which the parallel start relaxed. In rougher runs, whose k-points may differ, another magnetic order has nearly the lowest one's energy, and a gap in r²SCAN that is about 0.3 eV narrower. The list leaves out further states, from −0.1 up.", "Without a U, the gap in r²SCAN of a compound with moments on an open d shell can be several times too narrow."]}}